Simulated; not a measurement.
{"formula": "Sc2TiPd9", "space_group": "P4/mmm", "property": "plasma frequency and Fermi velocity", "method": {"name": "r²SCAN", "program": "The DFT code and BoltzTraP2 26.3.1", "known_error": "In our tests on 28 metals, its plasma frequencies missed the measured ones by 13% in the median and were mostly too high, most of all in the magnets Fe and FeSn, at 1.7 and 2.6 times the measured."}, "notes": ["BoltzTraP2 interpolated the bands from 702 irreducible k-points. The sums over the Fermi surface are at 300 K, without spin–orbit coupling. The plasma frequency is Drude's, unscreened. All electrons are taken to have one mean free path λ, which isn't calculated. Correlations that make electrons heavier are left out."], "values": {"plasma_frequency_eV": 3.7, "rms_fermi_velocity_1e5_m_per_s": 3.96, "resistivity_times_mean_free_path_1e-16_ohm_m2": 16.7, "lowest_plasma_frequency_eV": 3.35, "highest_plasma_frequency_eV": 3.86, "resistivity_times_mean_free_path_along_best_axis_1e-16_ohm_m2": 16.0, "resistivity_times_mean_free_path_along_worst_axis_1e-16_ohm_m2": 18.3}, "structure": {"cell": {"a": 3.945, "c": 11.848}, "sites": [["Sc", "2g", 0, 0, 0.3328], ["Ti", "1a", 0, 0, 0], ["Pd", "1c", 0.5, 0.5, 0], ["Pd", "2e", 0, 0.5, 0.5], ["Pd", "2h", 0.5, 0.5, 0.3298], ["Pd", "4i", 0, 0.5, 0.1596]], "relaxed_in": "r²SCAN", "starting_structure": "a calculated one from the Alexandria database"}, "ground_state": {"method": "r²SCAN", "program": "dft", "energy_above_hull_meV_per_atom": 0, "magnetic_order": "none"}, "notes_on_the_results": {"notes": ["The plasma frequency is 3.86 eV in the ab plane and 3.35 along c, with a root mean square of 3.70. On their own k-mesh, these sums have 0.51 states per eV and atom at the Fermi level.", "The resistivity times λ is 16.0 × 10⁻¹⁶ Ω m² in the ab plane and 18.3 along c, with a harmonic mean of 16.7."]}, "run_times": {"this_property": ["r²SCAN single point with band energies (12 atoms, 256 k-points, bands at 56 k-points): 25 s on 4 vCPUs (AMD EPYC).", "r²SCAN single point with band energies, 6 runs (12 atoms, 256 k-points): from 15 s (bands at 126 k-points) to 26 s (bands at 702 k-points) on 16 vCPUs (AMD EPYC), summing to 2.2 min.", "BoltzTraP2, band interpolation and Boltzmann transport, 4 runs (12 atoms, 8 bands): from 8 s (56 irreducible k-points) to 14 s (702 irreducible k-points) on 4 vCPUs (AMD EPYC), summing to 44 s.", "Together these used 39 vCPU-minutes."]}}